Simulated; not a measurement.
{"formula": "C14H12InN5O8", "space_group": "Aea2", "property": "band gap", "method": {"name": "HSE06, without phonons or spin–orbit coupling, but for the values that name the coupling", "program": "dft", "known_error": "In our tests on crystals other than halides to which it gave 4 to 6 eV, HSE06 missed 14 measured band gaps by 0.4 eV on average, nearly always too narrow, and 28 edges of absorption by as much, either way."}, "notes": ["Coordinates of k are in the reciprocal axes of the conventional cell."], "caution": "The crystal's structure or ground state is in some doubt; see the notes after the results.", "values": {"band_gap_eV": 4.29, "gap_type": "indirect", "valence_top_at": "zone-boundary point k = (0, 0, 1)", "conduction_bottom_at": "Γ", "least_direct_gap_eV": 4.33, "least_direct_gap_at": "zone-boundary point k = (0, 0, 1)", "band_gap_with_spin_orbit_eV": 4.29}, "structure": {"cell": {"a": 10.732, "b": 12.05, "c": 12.915}, "sites": [["In", "4a", 0, 0, -0.0035], ["C", "8b", 0.0238, 0.1717, 0.1739], ["C", "8b", 0.0513, 0.2217, 0.2681], ["C", "8b", 0.0792, 0.2881, 0.603], ["C", "8b", 0.097, 0.4433, 0.0382], ["C", "8b", 0.15, 0.1788, 0.3237], ["C", "8b", 0.1781, 0.0352, 0.8361], ["C", "8b", 0.2121, 0.0873, 0.2821], ["O", "8b", 0.1057, 0.3489, 0.525], ["O", "8b", 0.1294, 0.1987, 0.6243], ["O", "8b", 0.1275, 0.4515, 0.3015], ["O", "8b", 0.145, 0.0864, 0.9191], ["N", "4a", 0, 0, 0.6007], ["N", "8b", 0.0875, 0.0837, 0.1406], ["N", "8b", 0.1795, 0.0395, 0.1931], ["H", "8b", -0.0019, 0.2918, 0.2956], ["H", "8b", 0.0432, 0.0579, 0.6466], ["H", "8b", 0.0516, 0.3871, 0.984], ["H", "8b", 0.1506, 0.0064, 0.4977], ["H", "8b", 0.1586, 0.3984, 0.0902], ["H", "8b", 0.1784, 0.2142, 0.3972]], "relaxed_in": "r²SCAN+rVV10", "starting_structure": "a measured one from the Crystallography Open Database"}, "ground_state": {"method": "r²SCAN+rVV10", "program": "dft", "energy_above_hull_meV_per_atom": 241, "band_gap_eV": 3.08, "magnetic_order": "none"}, "notes_on_the_results": {"notes": ["Spin–orbit coupling doesn't change the gap in r²SCAN on this structure, and so is taken not to change HSE06's.", "The remaining notes are on the crystal's structure and ground state.", "The crystal's relaxation moved far from the starting structure.", "Its cell's a ends 17% shorter than in the measured structure from which it began. The calculation leaves out thermal and zero-point expansion."]}, "run_times": {"this_property": ["HSE06 single point with band energies (80 atoms, 8 k-points, bands at 3 k-points): 74 s on 32 vCPUs (Intel Xeon).", "r²SCAN single point, 2 runs (80 atoms): 10 s (16 k-points) and 20 s (54 k-points) on 16 vCPUs (AMD EPYC).", "r²SCAN single point with band energies, 2 runs (80 atoms, 16 k-points): 14 s (bands at 8 k-points) and 28 s (bands at 40 k-points) on 16 vCPUs (AMD EPYC).", "r²SCAN+SOC single point with band energies (80 atoms, 16 k-points, with a search for the band edges over many further k-points): 4.1 min on 16 vCPUs (AMD EPYC).", "Together these used 2.1 vCPU-hours.", "Of these, the runs added for a study of the band edges with spin–orbit coupling (methods run: r²SCAN, r²SCAN+SOC) used 85 vCPU-minutes.", "A calculation may also rest on runs that weren't added for it."]}}